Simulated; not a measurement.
{"formula": "Hf2Nb3Ga4", "space_group": "P2_1/c", "property": "relaxed structure and formation energy", "method": {"name": "r²SCAN", "program": "dft", "known_error": "On alloys and other crystals with few anions or none in our tests, it missed measured formation enthalpies by 0.05 eV per atom and volumes by 1.5% on average. Its competing phases and elements may have used any of our builds. Put on one zero, their energies agreed within 0.13 meV per atom in nine of ten, but about one magnetic run in fifty ended in another state."}, "notes": ["A learned potential took the relaxation's first steps, and DFT finished it. No distortion of lower symmetry was looked for, except any that an order of spins or orbitals brings, so the crystal may be unstable against one.", "The values with spin–orbit coupling rest on a further run, with no atom moved. All the others leave it out.", "The hull is built from a list of measured and predicted phases of these elements, in the same method. Most of those were relaxed by a learned potential and then loosely by DFT, which in a few left the potential's cell as it was.", "In our tests the cohesive energies of 22 transition metals missed by 0.4 eV per atom on average, and a compound carries its elements' errors in proportion.", "The states at the Fermi level are averaged over about 0.1 eV.", "A label such as Nb1 counts that element's sites, in the structure's order.", "The formation energy is relative to hcp Hf, bcc Nb and α-Ga.", "Our list of phases has no other structure of this formula, so none was compared."], "values": {"formation_energy_eV_per_atom": -0.523, "energy_above_hull_meV_per_atom": 0, "cohesive_energy_eV_per_atom": 5.34, "band_gap_eV": 0.0, "states_at_fermi_level_per_eV_per_atom": 0.54, "unenhanced_sommerfeld_coefficient_mJ_per_K2_per_mol_of_atoms": 1.26, "density_g_per_cm3": 9.6, "volume_Å3_per_atom": 17.59, "magnetic_order": "none", "formation_energy_with_spin_orbit_eV_per_atom": -0.523, "band_gap_with_spin_orbit_eV": 0.0, "states_at_fermi_level_with_spin_orbit_per_eV_per_atom": 0.54, "dimensions_of_bonding": 3, "is_polar": false, "nearest_neighbours_Å": {"Ga–Ga": 2.5, "Nb–Ga": 2.59, "Hf–Ga": 2.74}, "neighbours": {"Hf": "7 Ga at 2.74 to 3.04 Å, 5 Nb at 3.25 to 3.55 Å and 3 Hf (1 at 3.40 and 2 at 3.61 Å)", "Nb1": "6 Ga (2 at 2.71, 2 at 2.76 and 2 at 2.82 Å), 4 Nb (2 at 2.96 and 2 at 3.08 Å) and 4 Hf (2 at 3.25 and 2 at 3.34 Å)", "Nb2": "6 Ga at 2.59 to 2.76 Å, 4 Nb (1 at 2.96, 1 at 3.08 and 2 at 3.52 Å) and 3 Hf (1 at 3.26, 1 at 3.45 and 1 at 3.55 Å)", "Ga1": "1 Ga at 2.50 Å, 5 Nb at 2.59 to 2.76 Å and 3 Hf (1 at 2.76, 1 at 2.83 and 1 at 3.04 Å)", "Ga2": "1 Ga at 2.58 Å, 4 Nb at 2.59 to 2.82 Å and 4 Hf at 2.74 to 2.99 Å"}, "lowest_mixture_of_other_formulas": [{"formula": "Nb3Ga2", "space_group": "P4/mbm", "share_of_atoms": 0.556, "formation_energy_eV_per_atom": -0.449, "structure_is_from": "the Materials Project"}, {"formula": "HfGa", "space_group": "I4_1/amd", "share_of_atoms": 0.444, "formation_energy_eV_per_atom": -0.604, "structure_is_by_analogy": true}], "energy_above_that_mixture_meV_per_atom": -5}, "structure": {"cell": {"a": 7.025, "b": 7.019, "c": 6.832, "beta": 110.02}, "sites": [["Hf", "4e", 0.3122, 0.1662, 0.4354], ["Nb", "2a", 0, 0, 0], ["Nb", "4e", 0.2458, 0.6885, 0.2562], ["Ga", "4e", 0.0215, 0.1275, 0.6339], ["Ga", "4e", 0.4256, 0.5306, 0.6459]], "relaxed_in": "r²SCAN", "before_relaxation": {"source": "a calculated one from the Alexandria database", "space_group": "P2_1/c", "cell": {"a": 7.07, "b": 7.059, "c": 6.874, "beta": 110.21}, "sites": [["Hf", "4e", 0.3127, 0.1653, 0.4364], ["Nb", "2a", 0, 0, 0], ["Nb", "4e", 0.2458, 0.6884, 0.2565], ["Ga", "4e", 0.0225, 0.1283, 0.6348], ["Ga", "4e", 0.4254, 0.5305, 0.6467]]}}, "notes_on_the_results": {"notes": ["The HfGa in the mixture lies 29 meV per atom below a measured form, which is in space group Pbcm (COD 1522450).", "The relaxed crystal is itself among the listed phases, one from Alexandria.", "No lower state came from starting with parallel or opposed spins."]}, "run_times": {"relaxation_and_ground_state": ["The learned potential PET-MAD, first guess at the structure, which DFT may not use (18 atoms): 9 s on 4 vCPUs (Intel Xeon).", "r²SCAN single point, 2 runs (18 atoms): 28 s (96 k-points, light settings) and 35 s (36 k-points, spin-polarised) on 4 vCPUs (Intel Xeon).", "r²SCAN single point, 11 runs: from 9 s (18 atoms, 120 k-points, light settings) to 56 s (18 atoms, 96 k-points, spin-polarised, light settings) on 16 vCPUs, summing to 4.6 min.", "r²SCAN relaxation (18 atoms, 150 k-points, 6 steps): 29 s on 16 vCPUs (AMD EPYC).", "r²SCAN single point with band energies (18 atoms, 150 k-points, bands at 234 k-points): 79 s on 16 vCPUs (Intel Xeon).", "r²SCAN single point with density of states (18 atoms, 72 k-points, 576-point k-mesh for the density of states): 23 s on 16 vCPUs (AMD EPYC).", "r²SCAN+SOC single point with density of states (18 atoms, 72 k-points, 576-point k-mesh for the density of states): 88 s on 16 vCPUs (AMD EPYC).", "Together these used 2.3 vCPU-hours."]}}